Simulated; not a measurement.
{"formula": "FrV2SbO8", "space_group": "P-3", "property": "Mössbauer parameters", "of": {"nucleus": "121Sb"}, "method": {"name": "r²SCAN", "program": "dft", "known_error": "In our tests its isomer shifts missed 16 measured ones by 0.5 mm/s on average, and its quadrupole couplings missed 83 measured ones of various elements, three of them Sb's, by 10% in the median."}, "notes": ["The parameters are for atoms at rest. Velocities are for the γ ray of 37.13 keV. The coupling is eQVzz, for the ground level's tabulated quadrupole moment Q of −543 mb (Stone, IAEA, INDC(NDS)-0833, 2021).", "The isomer shift is against InSb, from the density at the nucleus by a straight line that is fitted to the measured shifts of 16 sites. In our tests that line put InSb itself at +0.47 mm/s, and not at zero. How well it ranks similar crystals hasn't been tested.", "Spin–orbit coupling is left out, which can move the gradients at and beside Sb. In our tests it moved some heavy elements' by next to nothing, and Bi's in Bi₂Se₃ by over half.", "The remaining notes are on the crystal's structure and ground state.", "Nearly all the compounds of Fr from which the hull is built are copies of like elements' compounds, so a missing competing phase is likelier than usual.", "In our tests on thirteen oxides of pentavalent V, the gap in r²SCAN was from 13% narrower than the measured one to 30% wider, and more often wider."], "structure": {"cell": {"a": 5.362, "c": 8.655}, "sites": [["Fr", "1a", 0, 0, 0], ["V", "2d", "1/3", "2/3", 0.306], ["Sb", "1b", 0, 0, 0.5], ["O", "2d", "1/3", "2/3", 0.1195], ["O", "6g", 0.069, 0.3242, 0.3658]], "relaxed_in": "r²SCAN", "starting_structure": "a guess, made by putting other elements into another crystal's structure, with its cell estimated from like compounds, by learned potentials and a fit to DFT's volumes"}, "values": {"sites": {"Sb": {"isomer_shift_mm_per_s": 9.09, "quadrupole_coupling_mm_per_s": 0.11, "Vzz_1e21_V_per_m2": -0.24, "asymmetry": 0, "Vzz_axis": "along c"}}}, "ground_state": {"method": "r²SCAN", "program": "dft", "energy_above_hull_meV_per_atom": 0, "magnetic_order": "none"}, "notes_on_the_results": {"notes": ["By Löwdin's projections, Sb's valence shell holds 0.94 s and 1.72 p electrons, of which the p orbital along the axis of Vzz holds 0.57 electrons, and the two across it 0.57 each on average. These counts move charge from anions to cations, so they compare only between sites with like neighbours, and to about 0.03 electron. In our tests an imbalance of under 0.2 electron followed the gradient poorly. In a few test crystals an s electron was worth about −19 mm/s of shift, and a p electron +1."]}, "run_times": {"this_property": ["r²SCAN single point with electric field gradients (12 atoms, 192 k-points): 25 s on 4 vCPUs (Intel Xeon).", "r²SCAN single point (12 atoms, 192 k-points): 32 s on 4 vCPUs (Intel Xeon).", "Together these used 3.8 vCPU-minutes."]}}